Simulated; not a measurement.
{"formula": "Rb2Pm2US6", "space_group": "C2/m", "property": "orbital make-up of the electronic states", "method": {"name": "r²SCAN+rVV10, with Löwdin's projections of the states", "program": "our DFT code", "known_error": "In our tests on 61 crystals, our DFT code and VASP agreed within 0.05 eV on a centre and 1 point on a share nine times in ten, but another choice of orbitals often changes a share by 10 to 60% of itself, and typically moves a centre by 0.1 eV, or by 0.3 for an early metal's d and 0.7 for a metal's p."}, "notes": ["Our DFT code projects the states on free atoms' orbitals, made orthogonal by Löwdin's method, and our own script averages over energy, so counts and shares are approximate.", "A shell's centre is the mean energy of the middle 80% of its filled states, over all its element's atoms, and its marks are the means around their 10% and 90% points. Its count includes its share of the bonds, so a formally empty shell has one too.", "Energies are from the valence-band top, and states are counted down to −12 eV, or −17 for Rb 4p, Pm 5d, U 6d and S 3p. A shell may have gaps between its marks, so its centre is a mean and needn't be a level. Weight in a distant band can pull a mark far out, and the centre too.", "In reality the 5f states of U are much changed by spin–orbit coupling and by correlation, which are left out, so their figures are only a rough guide.", "The shares of the highest filled and the lowest empty state are means over any states that are degenerate with them. Those within 0.3 eV can differ, since a flatter band nearby can outweigh that state.", "The rest of the states lies in shells that aren't named, such as most elements' outer s, or in no orbital, as between the atoms. Most metals' empty p shells aren't projected on, so their neighbours' counts and shares take in part of that weight.", "The d shells of Pm and U are wide enough to take in part of the neighbours' states, so their weight in the filled states can be too high.", "These states are calculated without spin–orbit coupling, which would split Rb 4p.", "The remaining notes are on the crystal's structure and ground state.", "Pm is calculated as trivalent, with its 4f electrons held in the core, so their moment and levels are left out. Its PAW file is pslibrary's, regenerated with an added f projector that was set by agreement with VASP.", "A partly filled 5f shell has several states in r²SCAN, and a calculation can end in one that is up to 0.1 eV per atom above the lowest, with another gap and another ranking of the magnetic orders.", "The ground state's moments on uranium are the spins alone, without the orbital moments that spin–orbit coupling brings. The real moments on uranium, and their order, may be quite different, or they may vanish.", "r²SCAN puts the filled 5f levels of uranium too high and the empty ones too low, so the real gap may be much wider than r²SCAN's.", "r²SCAN+rVV10 can choose the wrong magnetic order, or give one to a crystal that really has none."], "caution": "The crystal's structure or ground state is in some doubt; see the notes after the results.", "values": {"filled_shells": {"Rb 4p": {"electrons_per_atom": 6.0, "centre_eV": -11.14, "lower_mark_eV": -11.6, "upper_mark_eV": -11.0}, "Pm 5d": {"electrons_per_atom": 1.8, "centre_eV": null, "lower_mark_eV": null, "upper_mark_eV": -2.2}, "U 6d": {"electrons_per_atom": 2.3, "centre_eV": null, "lower_mark_eV": null, "upper_mark_eV": -2.5}, "U 5f": {"electrons_per_atom": 2.8, "centre_eV": -0.71, "lower_mark_eV": -2.3, "upper_mark_eV": 0.0}, "S 3p": {"electrons_per_atom": 4.7, "centre_eV": -2.57, "lower_mark_eV": -3.6, "upper_mark_eV": -1.7}}, "shares_within_0.3_eV_of_the_valence_band_top_percent": {"U 5f": 88, "S 3p": 9, "Pm 5d": 2, "the rest": 1}, "shares_within_0.3_eV_of_the_conduction_band_bottom_percent": {"U 5f": 78, "S 3p": 11, "Pm 5d": 7, "the rest": 3}, "shares_of_the_highest_filled_state_percent": {"U 5f": 88, "S 3p": 9, "Pm 5d": 2, "the rest": 1}, "shares_of_the_lowest_empty_state_percent": {"U 5f": 76, "Pm 5d": 14, "S 3p": 6, "the rest": 4}}, "structure": {"cell": {"a": 7.139, "b": 12.251, "c": 8.083, "beta": 107.28}, "sites": [["Rb", "4g", 0, 0.1701, 0], ["Pm", "4h", 0, 0.3347, 0.5], ["U", "2c", 0, 0, 0.5], ["S", "4i", 0.2563, 0, 0.3078], ["S", "8j", 0.2257, 0.162, 0.6912]], "relaxed_in": "r²SCAN+rVV10", "starting_structure": "a calculated one from the Alexandria database"}, "ground_state": {"method": "r²SCAN+rVV10", "program": "our DFT code", "energy_above_hull_meV_per_atom": 21, "magnetic_order_without_4f_moments": "antiferromagnetic", "kind_of_order_is_decided_in_this_method": false}, "notes_on_the_results": {"notes": ["Part of Pm 5d lies far down, among the s bands, which pull its lower mark down to −11.7 eV, and can pull its centre too, which comes out at −3.75 eV, so neither is given as a value.", "Part of U 6d lies far down, among the s bands, which pull its lower mark down to −12.5 eV, and can pull its centre too, which comes out at −4.64 eV, so neither is given as a value.", "The highest energy at which Rb 4p holds most of the states is −10.83 eV, and the next band begins 6.65 eV above that.", "The remaining notes are on the crystal's structure and ground state.", "The magnetic order is undecided, since the lowest states are too close to rank with confidence.", "A further run in VASP shows that spin–orbit coupling may open, close or invert a gap in the ground state."]}, "run_times": {"this_property": ["Our DFT code, r²SCAN+rVV10 single point with density of states (22 atoms, 48 k-points, 280-point k-mesh for the density of states, spin-polarised): 4.0 min on 16 vCPUs (Intel Xeon)."]}}